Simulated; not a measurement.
{"formula": "FrLiI2", "space_group": "P4/nmm", "property": "electric field gradients and quadrupole couplings", "method": {"name": "r²SCAN+rVV10", "program": "dft", "known_error": "In our tests on 74 crystals, 83 quadrupole couplings of various elements lay typically 10% from the measured ones, and within 25% four times in five, though small ones can be far off."}, "notes": ["The gradients are for atoms at rest. Vzz is the tensor's principal value of largest size. A coupling is the size of eQVzz/h, for the isotope's tabulated quadrupole moment Q (Stone, IAEA, INDC(NDS)-0833, 2021). A site's number counts its element's sites in the structure's order.", "Spin–orbit coupling is left out, which can move the gradients at and beside I. In our tests it moved some heavy elements' by next to nothing, and Bi's in Bi₂Se₃ by over half.", "We haven't compared a gradient at Fr with measurement, so the known error doesn't cover it.", "The remaining notes are on the crystal's structure and ground state.", "Nearly all the compounds of Fr from which the hull is built are copies of like elements' compounds, so a missing competing phase is likelier than usual.", "The gap of a halide in r²SCAN+rVV10 is typically 25 to 35% too narrow, by our tests."], "structure": {"origin_choice": 2, "cell": {"a": 5.6, "c": 10.589}, "sites": [["Fr", "2c", 0.25, 0.25, 0.2933], ["Li", "2c", 0.25, 0.25, 0.9135], ["I", "2a", 0.75, 0.25, 0], ["I", "2c", 0.25, 0.25, 0.6581]], "relaxed_in": "r²SCAN+rVV10", "starting_structure": "a guess, made by putting other elements into another crystal's structure, with its cell estimated from like compounds, by learned potentials and a fit to DFT's volumes"}, "values": {"sites": {"Fr": {"Vzz_1e21_V_per_m2": 4.18, "asymmetry": 0.0}, "Li": {"Vzz_1e21_V_per_m2": -0.017, "asymmetry": 0.0, "isotope": "7Li", "quadrupole_coupling_size_MHz": 0.017, "highest_NQR_line_MHz": 0.008}, "I1": {"Vzz_1e21_V_per_m2": -2.46, "asymmetry": 0.0, "Vzz_axis": "along c", "isotope": "127I", "quadrupole_coupling_size_MHz": 41.0, "highest_NQR_line_MHz": 12.3}, "I2": {"Vzz_1e21_V_per_m2": 6.18, "asymmetry": 0.0, "Vzz_axis": "along c (towards a neighbouring Li)", "isotope": "127I", "quadrupole_coupling_size_MHz": 103, "highest_NQR_line_MHz": 30.8}}}, "ground_state": {"method": "r²SCAN+rVV10", "program": "dft", "energy_above_hull_meV_per_atom": 7, "magnetic_order": "none"}, "notes_on_the_results": {"notes": ["By Löwdin's projections, I1's p orbital along the axis of Vzz holds 1.92 electrons, and the two across it 1.89 each on average; I2's p orbital along the axis of Vzz holds 1.88 electrons, and the two across it 1.93 each on average. These counts move charge from anions to cations, so they compare only between sites with like neighbours, and to about 0.03 electron. In our tests an imbalance of under 0.2 electron followed the gradient poorly."]}, "run_times": {"this_property": ["r²SCAN+rVV10 single point with electric field gradients (8 atoms, 128 k-points): 37 s on 4 vCPUs (Intel Xeon).", "r²SCAN+rVV10 single point (8 atoms, 128 k-points): 39 s on 4 vCPUs (Intel Xeon).", "Together these used 5.1 vCPU-minutes."]}}